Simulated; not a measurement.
{"material": "Cu₆Sn₅ with Ni on 4 of 12 Cu sites and Zn on 5 of 10 Sn sites", "family": "alloyed compounds of solder joints and wire bonds", "design": {"compound": "Cu6Sn5", "pad_additive": "Ni", "pad_percent": 30, "solder_additive": "Zn", "solder_percent": 50}, "formula": "Cu8Ni4Sn5Zn5", "started_from": "a measured structure of the plain compound (Larsson et al., Acta Crystallographica B, 1994; Crystallography Open Database 2101211)", "space_group_of_that_start": "C2/c", "method": "r²SCAN, at 0 K, with the cell and atoms relaxed and without spin–orbit coupling", "check_against_measurements": {"summary": "For plain compounds the change of volume passed its check against diffraction, where differences between two missed by 1.6 percentage points (root mean square, 106 crystals), or 2.1 for those of Fe and Co (19). So did an additive's effect on it in alloys without Fe or Co, missing by 0.8 in 10 series. The heat was compared with calorimetry on 52 crystals, and on 11 additions, whose effects it missed by 3.7 kJ for each mole of atoms, against a bar of 2.5, and the energy above rivals is unchecked.", "properties": {"change of volume": {"bar": "missed, with an error in an additive's effect of 1.01 percentage points in alloys with Fe or Co, the only ones that missed, against a bar of 1 and 1.7 for predicting no change", "least_change_taken_as_resolved": "2.2 percentage points"}, "heat of reaction": {"bar": "missed, with an error in a change of 11 kJ for each mole of atoms, against a bar of 8 and 27 for predicting no change", "least_change_taken_as_resolved": "11.1 kJ/mol of atoms"}}}, "warnings": "The compound is in the lowest of the ordered structures that were tried, which isn't always the one that is known, and it may form only when hot or under pressure. Most measured compounds of Cu, Ni, Fe and Co give out more heat than is calculated, so a positive heat needn't mean that one doesn't form. The rivals are the elements and a list of binary compounds, calculated in the same way, with no solid solutions or ternary compounds. Phonons aren't tested.", "volume_change_on_forming_from_the_solid_elements_percent": -0.57, "heat_of_formation_kJ_per_mole_of_atoms": -5.66, "energy_above_its_rivals_kJ_per_mole_of_atoms": 9.1, "rivals_lowest_mixture_by_shares_of_the_atoms": {"Cu": 0.091, "CuSn": 0.091, "CuZn": 0.455, "NiSn": 0.364}, "largest_move_of_an_atom_on_relaxing_angstrom": 0.19, "largest_strain_of_the_cells_shape_percent": 2.4, "passes_the_test_of_stability": false, "test_of_stability": "On relaxing, no atom moves by over 0.6 Å and the cell's shape strains by at most 12%. The crystal also lies at most 5 kJ for each mole of atoms above its rivals, or, if the compound without additives already lies above its own rivals, at most 5 kJ more than that.", "volume_cubic_angstrom_per_atom": 15.527, "density_g_per_cm3": 8.087, "structure_before_relaxing": {"cell_angstrom": [[6.3256, 0.0, 0.0], [2.4838, 5.8176, 0.0], [1.2031, 0.7945, 9.3027]], "symbols": ["Cu", "Cu", "Ni", "Ni", "Cu", "Cu", "Ni", "Ni", "Cu", "Cu", "Cu", "Cu", "Zn", "Zn", "Sn", "Zn", "Zn", "Zn", "Sn", "Sn", "Sn", "Sn"], "fractional_positions": [[0.0, 0.0, 0.0], [0.0, 0.0, 0.5], [0.1667, 0.8333, 0.25], [0.8333, 0.1667, 0.75], [0.3862, 0.4138, 0.2], [0.6138, 0.5862, 0.8], [0.5862, 0.6138, 0.3], [0.4138, 0.3862, 0.7], [0.811, 0.7972, 0.8917], [0.189, 0.2028, 0.1083], [0.2028, 0.189, 0.6083], [0.7972, 0.811, 0.3917], [0.8057, 0.1943, 0.25], [0.1943, 0.8057, 0.75], [0.2389, 0.5445, 0.4666], [0.7611, 0.4555, 0.5334], [0.4555, 0.7611, 0.0334], [0.5445, 0.2389, 0.9666], [0.9551, 0.6217, 0.1442], [0.0449, 0.3783, 0.8558], [0.3783, 0.0449, 0.3558], [0.6217, 0.9551, 0.6442]]}, "structure_after_relaxing": {"cell_angstrom": [[6.3808, 0.1219, 0.049], [2.6172, 5.8322, 0.0194], [1.3001, 0.8129, 9.2683]], "symbols": ["Cu", "Cu", "Ni", "Ni", "Cu", "Cu", "Ni", "Ni", "Cu", "Cu", "Cu", "Cu", "Zn", "Zn", "Sn", "Zn", "Zn", "Zn", "Sn", "Sn", "Sn", "Sn"], "fractional_positions": [[0.00164, -0.00192, 7e-05], [-0.01436, 0.01284, 0.49805], [0.15423, 0.84143, 0.24573], [0.84142, 0.1623, 0.7512], [0.39632, 0.40945, 0.19525], [0.61157, 0.58683, 0.79967], [0.59129, 0.60655, 0.29479], [0.41321, 0.39257, 0.70871], [0.79399, 0.81688, 0.89782], [0.21488, 0.17808, 0.10042], [0.17638, 0.20683, 0.59921], [0.8118, 0.78865, 0.40389], [0.81109, 0.20149, 0.24815], [0.19342, 0.80584, 0.75099], [0.26151, 0.55383, 0.4683], [0.74026, 0.44528, 0.53428], [0.45516, 0.74574, 0.041], [0.55162, 0.25104, 0.95832], [0.94593, 0.62772, 0.14805], [0.05491, 0.36775, 0.85361], [0.37688, 0.03656, 0.34959], [0.61686, 0.96425, 0.65291]]}, "additives_sites": "One ordered arrangement, the lowest that the learned potential PET-MAD found on relaxing candidates. It also gave the starting volume.", "run_times": ["search of arrangements with the learned potential PET-MAD (22 atoms): 95 s on 16 vCPUs (Intel Xeon).", "r²SCAN relaxation of the cell, 2 runs (22 atoms): 1,269 to 1,358 s each on 16 vCPUs (AMD EPYC).", "r²SCAN bands in the DFT code (22 atoms): 152 s on 16 vCPUs (AMD EPYC)."]}